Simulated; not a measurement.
{"formula": "SrCrF4", "space_group": "I4/mcm", "property": "refractive index and optical absorption", "method": {"name": "r²SCAN+U by independent particles, moved to HSE06's gap, without excitons, local fields, phonons or spin–orbit coupling", "program": "dft", "known_error": "We have no test on magnets, and in our tests on 54 other crystals with direct gaps over 1.2 eV, it missed the refractive index measured below the gap by 3% on average."}, "notes": ["In a magnet one shift for all transitions is crude, and those within an ion's own shell, which colour many such crystals, are missing.", "The onsets share the error of HSE06's gap. In our tests on 44 magnetic insulators of 3d metals, HSE06 missed the measured gap, mostly an edge of absorption, by 0.7 eV on average, and was usually too wide.", "Coordinates of k are in the reciprocal axes of the conventional cell.", "The remaining notes are on the crystal's structure and ground state.", "In our tests on five chlorides and bromides, the gap in r²SCAN with a U was up to 1.5 eV too narrow. We have tested no fluoride, whose gap may be several eV too narrow.", "r²SCAN+U can choose the wrong magnetic order, or give one to a crystal that really has none."], "caution": "Some of these results are doubtful; see the notes after them.", "values": {"refractive_index_at_long_wavelengths": 1.5, "electronic_permittivity": 2.24, "refractive_index_at_589_nm": 1.5, "refractive_index_at_589_nm_by_polarisation": {"across c": 1.51, "along c": 1.5}, "birefringence_at_long_wavelengths": 0.006, "birefringence_at_589_nm": 0.008, "abbe_number": 76, "onset_of_direct_absorption_at_1_per_μm_eV": 5.52, "onset_above_band_gap_eV": 1.17, "onset_of_direct_absorption_at_10_per_μm_eV": 9.19, "direct_absorption_at_589_nm_per_μm": 0, "efficiency_of_an_ideal_solar_cell_0.5_μm_thick_by_direct_absorption_percent": 0.0}, "structure": {"cell": {"a": 5.688, "c": 10.876}, "sites": [["Sr", "4a", 0, 0, 0.25], ["Cr", "4d", 0, 0.5, 0], ["F", "16l", 0.176, 0.676, 0.126]], "relaxed_in": "r²SCAN+U (U = 1 eV on Cr)", "starting_structure": "a measured one from the Crystallography Open Database"}, "ground_state": {"method": "r²SCAN+U", "program": "dft", "energy_above_hull_meV_per_atom": 0, "magnetic_order": "ferromagnetic", "kind_of_order_is_decided_in_this_method": false}, "notes_on_the_results": {"notes": ["Every transition is moved up by 1.71 eV, which makes the least direct gap 4.97 eV, as in HSE06. The band gap in HSE06 is 4.35 eV, and without a phonon or the flip of a spin nothing is absorbed between the two.", "The transition across r²SCAN+U's least direct gap, at the zone-boundary point k = (0.5, 0.5, 0), is forbidden or nearly so: its Kane energy 2|p|²/m is under 0.01 eV. No transition at that point up to 3.0 eV higher has a mean Kane energy of 1 eV.", "Direct absorption that is under 1 per μm, but can still matter in a thick piece, begins at the least direct gap of 4.97 eV.", "Some polarisation reaches 1 per μm at 5.51 eV, but from 5.67 to 5.83 eV none does, and only at 6.97 eV do they all. By axis, it is first reached at 5.51 eV across c and 6.97 eV along c. In between, the strongest absorption falls back to 0.53 per μm, at 5.72 eV.", "Up to 12 eV, the mean ε₂, smoothed, has peaks of 0.43 at 7.1 eV, 1.5 at 10.0 eV and 2.0 at 11.4 eV.", "A weaker band lies below the main absorption, and the onset at 1 per μm may be either's.", "The remaining notes are on the crystal's structure and ground state.", "Learned potentials relaxed some other structures of this formula and put them higher, and DFT didn't calculate them, so one may still be lower.", "The lowest calculated mixture of competing phases rests on the fitted energy of Cr, with which that metal's compounds are usually off by 0.1 eV for each of its atoms, and seldom by over 0.3. Alloys and other metal-rich compounds of Cr are left out in r²SCAN+U, and one of them might lower the mixture.", "The magnetic order is undecided, since the lowest states are too close to rank with confidence.", "The gap depends on the order: in r²SCAN+U and on the same k-points, another state, with opposed spins and no net moment, has a gap that is 0.18 eV wider."]}, "run_times": {"this_property": ["HSE06 single point (12 atoms, 32 k-points, spin-polarised): 15 s on 16 vCPUs (AMD EPYC).", "r²SCAN+U single point with independent-particle optics, 2 runs (12 atoms, 256 k-points, spin-polarised): 37 s (1 k-point for the optics, 40 empty bands) and 5.1 min (58 empty bands) on 4 vCPUs (AMD EPYC).", "Together these used 27 vCPU-minutes."]}}